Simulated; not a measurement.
{"formula": "La6P3SeS2", "space_group": "C2/m", "property": "surface energy and work function", "of": {"face": "(0 0 1)", "terminations": ["P, with La at 0.71 Å and Se at 1.38 Å beneath it as cut", "La, with S at 0.61 Å beneath it as cut"]}, "method": {"name": "r²SCAN+rVV10 on a slab", "program": "dft", "known_error": "In our r²SCAN tests, work functions were 0.2 eV too low on average and up to 0.7 (37 faces of 16 crystals), and five elements' mean surface energies within 21% of measurement; compounds' are untested."}, "notes": ["The surface stress is rough: in our test on one face of a metal, it went from 0.8 to 1.9 N/m with the mesh and the thickness.", "The cut breaks 7.7 La–P (2.97 Å), 5.1 La–S (3.02 Å) and 5.1 La–Se (3.06 Å) bonds per nm², for the two new faces together.", "The slab's two sides differ, so its energy and stress are their means, and any pair of numbers is in the order of the terminations.", "The slab is bare and stoichiometric. A learned potential (PET-OMat) chose its cut and starting positions, from which r²SCAN+rVV10 relaxed it, with its middle held. A reconstruction may have been missed, and no other thickness was tried."], "values": {"mean_surface_energy_J_per_m2": 1.53, "work_function_eV": [4.12, 2.89], "mean_tensile_surface_stress_averaged_over_directions_N_per_m": 0.2, "outer_atoms_move_out_from_slab_middle_A": [{"P": -0.16}, {"La": -0.13}]}, "structure": {"cell": {"a": 18.493, "b": 4.233, "c": 8.491, "beta": 103.37}, "sites": [["La", "4i", 0.1655, 0, 0.0864], ["La", "4i", 0.1705, 0, 0.5814], ["La", "4i", 0.499, 0, 0.7598], ["P", "2a", 0, 0, 0], ["P", "4i", 0.3339, 0, 0.6673], ["Se", "2c", 0, 0, 0.5], ["S", "4i", 0.3328, 0, 0.1663]], "relaxed_in": "r²SCAN+rVV10", "starting_structure": "a calculated one from the Alexandria database", "slab": {"atoms": 24, "thickness_A": 16.5, "surface_cell": {"a": 4.23, "b": 9.49, "gamma": 77.1}}}, "ground_state": {"method": "r²SCAN+rVV10", "program": "dft", "energy_above_hull_meV_per_atom": 3, "magnetic_order": "none"}, "notes_on_the_results": {"notes": ["Another cut of this face gives 1.45 J/m²."]}, "run_times": {"this_property": ["The learned potential PET-OMat, first guess at the structure, which DFT may not use (12 atoms): 9 s on 4 vCPUs (Intel Xeon).", "The learned potential PET-OMat, screening and relaxations of candidate slabs, 3 runs (at most 112 atoms): from 25 s (1 face) to 4.3 min (17 faces) on 16 vCPUs, summing to 5.4 min.", "r²SCAN+rVV10 relaxation in a fixed cell, 5 runs (cell with vacuum): from 25 s (24 atoms, 45 k-points, 5 steps) to 1.9 min (48 atoms, 16 k-points, 4 steps) on 16 vCPUs, summing to 6.0 min.", "r²SCAN+rVV10 single point, 9 runs: from 34 s (24 atoms, 91 k-points, cell with vacuum) to 3.1 min (48 atoms, 30 k-points, cell with vacuum) on 16 vCPUs, summing to 16 min.", "Together these used 7.4 vCPU-hours.", "These runs were for 5 cuts of its faces together."]}}